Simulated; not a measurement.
{"formula": "C13H14AgBF4N2S2", "space_group": "P-1", "property": "relaxed structure and formation energy", "method": {"name": "r²SCAN+rVV10", "program": "dft", "known_error": "On molecular and organic crystals with hydrogen in our tests, none with a Hubbard U, it put 14 formation energies 0.1 eV per atom below their measured enthalpies, and made volumes 5% too small, on average. Its competing phases and elements may have used any of our builds. Put on one zero, their energies agreed within 0.13 meV per atom in nine of ten, but about one magnetic run in fifty ended in another state."}, "notes": ["The hull is built from a list of measured and predicted phases of these elements, in the same method. Most of those were relaxed by a learned potential and then loosely by DFT, which in a few left the potential's cell as it was.", "In our tests the cohesive energies of 22 transition metals missed by 0.4 eV per atom on average, and a compound carries its elements' errors in proportion.", "The formation energy leaves out zero-point energy, which matters with so much hydrogen.", "The cohesive energy is relative to free atoms, and not to free molecules.", "An organic compound can lie far above the hull and still keep, since its bonds change only over high barriers.", "The groups are judged by their atoms' distances, and leave out bonds to metals.", "A label such as C1 counts that element's sites, in the structure's order.", "Our list of phases has no other structure of this formula, so none was compared.", "r²SCAN+rVV10 puts Cu's and Ag's filled d levels too high, so such a compound's gap is typically 0.6 to 1.1 eV too narrow, and can close."], "caution": "Some of these results are doubtful; see the notes after them.", "values": {"formation_energy_eV_per_atom": -0.446, "energy_above_hull_meV_per_atom": 185, "cohesive_energy_eV_per_atom": 4.82, "band_gap_eV": 2.85, "gap_is_direct": false, "least_direct_gap_eV": 2.86, "density_g_per_cm3": 2.04, "volume_Å3_per_atom": 10.07, "magnetic_order": "none", "covalent_groups_of_non_metals_per_formula_unit": {"BF4": 1, "C13H14N2S2": 1}, "dimensions_of_bonding": 0, "is_polar": false, "nearest_neighbours_Å": {"C–H": 1.08, "C–N": 1.34, "B–F": 1.4, "C–S": 1.74, "Ag–N": 2.15}, "neighbours": {"Ag": "2 N at 2.15 and 2.16 Å (174° apart) and 1 F at 2.64 Å [AgN₂F, flat, with angles of 88, 93 and 174°]", "B": "4 F (2 at 1.40 and 2 at 1.41 Å)", "C1 and C10": "1 H at 1.08 Å, 1 N at 1.34 Å and 1 C at 1.38 Å (N–C–C 122°)", "C2": "2 H at 1.09 and 1.10 Å (108° apart) and 2 C at 1.52 and 1.53 Å (C–C–C 110°)", "C3 and C9": "1 N at 1.35 Å, 1 C at 1.40 Å (N–C–C 122°) and 1 S at 1.74 Å", "C4 and C5": "2 H at 1.09 Å (108 to 109° apart), 1 C at 1.52 to 1.53 Å and 1 S at 1.81 Å (C–C–S 106 to 108°)", "C6, C7, C8, C11, C12 and C13": "1 H at 1.08 Å and 2 C at 1.38 to 1.40 Å (C–C–C 118 to 120°)", "N1 and N2": "2 C at 1.34 to 1.35 Å (119° apart) and 1 Ag at 2.15 to 2.16 Å", "H1, H2, H3, H4, H5, H6, H7, H8, H9, H10, H11, H12, H13 and H14": "1 C at 1.08 to 1.10 Å", "S1 and S2": "2 C at 1.74 to 1.81 Å (103 to 105° apart)", "F1, F3 and F4": "1 B at 1.40 to 1.41 Å", "F2": "1 B at 1.41 Å and 1 Ag at 2.64 Å (B–F–Ag 132°)"}, "shortest_distances_of_other_pairs_Å": {"Ag–Ag": 3.33}, "lowest_mixture_of_other_formulas": [{"formula": "C", "share_of_atoms": 0.311}, {"formula": "NH4BF4", "space_group": "Pnma", "share_of_atoms": 0.27, "formation_energy_eV_per_atom": -1.911, "structure_is_from": "the Materials Project"}, {"formula": "CH4", "space_group": "I-43m", "share_of_atoms": 0.203, "formation_energy_eV_per_atom": -0.258, "structure_is_from": "the Materials Project"}, {"formula": "(NH4)2S5", "space_group": "P2_1/c", "share_of_atoms": 0.101, "formation_energy_eV_per_atom": -0.3, "structure_is_from": "the Materials Project"}, {"formula": "(NH4)2S", "space_group": "Fm-3m", "share_of_atoms": 0.074, "formation_energy_eV_per_atom": -0.377, "structure_is_from": "OQMD"}, {"formula": "Ag2S", "space_group": "P2_1/c", "share_of_atoms": 0.041, "formation_energy_eV_per_atom": -0.107, "structure_is_from": "the Materials Project"}], "energy_above_that_mixture_meV_per_atom": 185}, "structure": {"cell": {"a": 9.315, "b": 10.377, "c": 9.643, "alpha": 67.37, "beta": 87.67, "gamma": 61.63}, "sites": [["Ag", "2i", 0.0913, 0.4139, 0.1812], ["B", "2i", 0.2886, 0.9697, 0.4046], ["C", "2i", 0.122, 0.6512, 0.5799], ["C", "2i", 0.1287, 0.979, 0.8261], ["C", "2i", 0.1572, 0.3953, 0.6571], ["C", "2i", 0.191, 0.0917, 0.7301], ["C", "2i", 0.2178, 0.8214, 0.8082], ["C", "2i", 0.2385, 0.6233, 0.4855], ["C", "2i", 0.2744, 0.3587, 0.5631], ["C", "2i", 0.3151, 0.4746, 0.4775], ["C", "2i", 0.2978, 0.4994, 0.9418], ["C", "2i", 0.3735, 0.229, 0.0436], ["C", "2i", 0.4219, 0.4745, 0.8529], ["C", "2i", 0.4798, 0.6787, 0.141], ["C", "2i", 0.5046, 0.8035, 0.0451], ["N", "2i", 0.0818, 0.5397, 0.6646], ["N", "2i", 0.2761, 0.3774, 0.0375], ["H", "2i", 0.005, 0.9639, 0.2095], ["H", "2i", 0.0568, 0.7657, 0.5886], ["H", "2i", 0.1512, 0.9554, 0.9464], ["H", "2i", 0.155, 0.1309, 0.6084], ["H", "2i", 0.1894, 0.8412, 0.6909], ["H", "2i", 0.2668, 0.7171, 0.4208], ["H", "2i", 0.3258, 0.0331, 0.7566], ["H", "2i", 0.3344, 0.2428, 0.5576], ["H", "2i", 0.3514, 0.7659, 0.8405], ["H", "2i", 0.3509, 0.1359, 0.1228], ["H", "2i", 0.4083, 0.4459, 0.4066], ["H", "2i", 0.3847, 0.7015, 0.211], ["H", "2i", 0.4302, 0.9236, 0.0399], ["H", "2i", 0.437, 0.5742, 0.7773], ["S", "2i", 0.0961, 0.2632, 0.7785], ["S", "2i", 0.1518, 0.6865, 0.9365], ["F", "2i", 0.1294, -0.0083, 0.4216], ["F", "2i", 0.2871, 0.1136, 0.3779], ["F", "2i", 0.3335, 0.9307, 0.2789], ["F", "2i", 0.4017, 0.8451, 0.5366]], "relaxed_in": "r²SCAN+rVV10", "before_relaxation": {"source": "a measured one from the Crystallography Open Database", "space_group": "P-1", "cell": {"a": 8.69, "b": 10.188, "c": 10.689, "alpha": 68.02, "beta": 86.28, "gamma": 66.4}, "sites": [["Ag", "2i", 0.1171, 0.3936, 0.1858], ["B", "2i", 0.3037, 0.9921, 0.3902], ["C", "2i", 0.1035, 0.6509, 0.584], ["C", "2i", 0.1172, 0.9679, 0.8342], ["C", "2i", 0.1349, 0.3966, 0.6682], ["C", "2i", 0.1748, 0.0912, 0.7446], ["C", "2i", 0.2144, 0.8182, 0.8119], ["C", "2i", 0.2219, 0.6251, 0.4957], ["C", "2i", 0.2557, 0.3629, 0.5806], ["C", "2i", 0.299, 0.478, 0.4947], ["C", "2i", 0.3009, 0.4962, 0.9281], ["C", "2i", 0.3846, 0.2324, 0.0258], ["C", "2i", 0.4216, 0.4812, 0.8368], ["C", "2i", 0.4763, 0.666, 0.1571], ["C", "2i", 0.4967, 0.7907, 0.0637], ["N", "2i", 0.059, 0.5396, 0.6703], ["N", "2i", 0.2855, 0.3729, 0.0239], ["H", "2i", 0.0027, 0.9981, 0.1872], ["H", "2i", 0.0512, 0.7501, 0.5846], ["H", "2i", 0.1365, 0.9505, 0.9286], ["H", "2i", 0.1462, 0.1161, 0.6499], ["H", "2i", 0.1893, 0.8328, 0.7193], ["H", "2i", 0.2499, 0.7048, 0.4375], ["H", "2i", 0.2961, 0.0545, 0.7604], ["H", "2i", 0.3064, 0.2634, 0.5804], ["H", "2i", 0.3348, 0.7865, 0.8283], ["H", "2i", 0.3726, 0.1466, 0.0905], ["H", "2i", 0.3804, 0.4573, 0.4356], ["H", "2i", 0.3939, 0.6797, 0.2167], ["H", "2i", 0.4311, 0.89, 0.0606], ["H", "2i", 0.4334, 0.5678, 0.7733], ["S", "2i", 0.0689, 0.2612, 0.786], ["S", "2i", 0.1498, 0.6719, 0.9296], ["F", "2i", 0.1389, 0.007, 0.4041], ["F", "2i", 0.3134, 0.136, 0.3593], ["F", "2i", 0.3603, 0.9308, 0.2928], ["F", "2i", 0.3984, 0.8796, 0.5126]]}}, "measured": ["Measured at an unlisted temperature: a = 8.690 Å, b = 10.188 Å, c = 10.689 Å, α = 68.02°, β = 86.28° and γ = 66.40° (Xie et al., Dalton transactions, 2004; COD 7013848). The relaxed volume is 6.8% smaller. In the measured cell, the relaxed fractional coordinates put the farthest atom 0.42 Å from its measured place."], "notes_on_the_results": {"notes": ["DFT reaches this structure both by itself and after a learned potential has taken the relaxation's first steps. No distortion of lower symmetry was looked for, except any that an order of spins or orbitals brings, so the crystal may be unstable against one.", "The crystal's relaxation moved far from the starting structure.", "Its volume ends 7% smaller and its cell's c ends 10% shorter than in the measured structure from which it began. The calculation leaves out thermal and zero-point expansion.", "Through its 2 N and 1 F, Ag shares a corner with 1 B. Through its 4 F, B shares a corner with 1 Ag. That count leaves out C and S.", "The strongest bonds, judged by their lengths, form separate Ag₂C₂₆N₄H₂₈S₄ and BF₄ groups, and the shortest contact between those is H–F at 2.16 Å. Between atoms other than H it is Ag–F at 2.64 Å.", "The formation energy is relative to fcc Ag, α-rhombohedral B, graphite, N₂ molecules, H₂ molecules, orthorhombic S₈ and F₂ molecules.", "No moments survive from a start with parallel spins.", "The band gap is indirect, from a point near k = (0.09, 0.33, 0.43) to a point near k = (0.17, 0.46, 0.29). At their nearest, the two edges' k-points lie 0.16 Å⁻¹ apart. The least direct gap lies at a point near k = (0.17, 0.38, 0.27). Here k is in the reciprocal axes of the conventional cell."]}, "run_times": {"relaxation_and_ground_state": ["The learned potential PET-MAD, first guess at the structure, which DFT may not use (74 atoms): 42 s on 4 vCPUs (AMD EPYC).", "r²SCAN+rVV10 single point, 2 runs (74 atoms, 18 k-points, spin-polarised): 23 to 30 s each on 16 vCPUs (Intel Xeon).", "r²SCAN+rVV10 relaxation, 5 runs (74 atoms): from 11 s (8 k-points, 2 steps) to 59 s (4×4×4 k-mesh, 2 steps) on 16 vCPUs, summing to 2.9 min.", "r²SCAN+rVV10 single point with band energies, 3 runs (74 atoms, 18 k-points): from 24 s (bands at 31 k-points) to 69 s (bands at 69 k-points) on 16 vCPUs (Intel Xeon), summing to 2.0 min.", "Together these used 96 vCPU-minutes."]}}